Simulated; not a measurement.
{"formula": "Li4HfRuO6", "space_group": "C2", "property": "magnetic ground state among collinear orders", "method": {"name": "r²SCAN", "program": "dft", "known_error": "On insulators without a U in our tests, it told rightly whether a magnet has a net moment or is an antiferromagnet in 124 of 135, missed measured ordered moments by 0.4 μB on average, and gave an order to 9 of 22 that really have none. Its competing phases and elements may have used any of our builds. Put on one zero, their energies agreed within 0.13 meV per atom in nine of ten, but about one magnetic run in fifty ended in another state."}, "notes": ["The moments are spins alone, and a site's is that within a sphere whose radius is about 0.4 of its atom's shortest bond. That holds only a third to three quarters of a 4d or 5d ion's spin.", "A label such as O1 counts that element's sites, in the structure's order.", "The values with spin–orbit coupling rest on a further run, with no atom moved and the spins started along c. All the others leave it out.", "The magnetic orders were compared without spin–orbit coupling, which is strong on Ru, and can change which is lowest."], "caution": "Some of these results are doubtful; see the notes after them.", "structure": {"cell": {"a": 5.194, "b": 8.987, "c": 5.173, "beta": 109.26}, "sites": [["Li", "2a", 0, 0, 0], ["Li", "2a", 0, 0.3141, 0], ["Li", "2a", 0, 0.6855, 0], ["Li", "2b", 0, 0.1657, 0.5], ["Hf", "2b", 0, 0.4972, 0.5], ["Ru", "2b", 0, 0.8338, 0.5], ["O", "4c", 0.2306, 0.6693, 0.7358], ["O", "4c", 0.2465, 0.8351, 0.2634], ["O", "4c", 0.2439, 0.9859, 0.7376]], "relaxed_in": "r²SCAN", "starting_structure": "a calculated one from the Open Quantum Materials Database"}, "values": {"magnetic_order": "antiferromagnetic", "kind_of_order_is_decided_in_this_method": true, "net_moment_μB_per_formula_unit": 0.0, "site_moments_μB": {"Ru": [1.14, -1.14], "O1": [0.07, -0.07], "O2": [0.05, -0.05], "O3": [0.1, -0.1]}, "with_spin_orbit": {"sizes_of_spin_moments_μB": {"Ru": 1.14}}, "without_it_on_the_same_k_points": {"sizes_of_spin_moments_μB": {"Ru": 1.14}}, "list_of_orders": [{"order": "the ground state's order (spins opposed in all of the Ru–Ru pairs at 5.17 Å, none at 5.19 Å and all at 6.00 Å)", "energy_meV_per_magnetic_atom": -1.4}, {"order": "spins opposed in none of the Ru–Ru pairs at 5.17 Å, 2/3 at 5.19 Å and all at 6.00 Å", "energy_meV_per_magnetic_atom": -0.6}, {"order": "parallel spins", "energy_meV_per_magnetic_atom": 0}, {"order": "spins opposed in all of the Ru–Ru pairs at 5.17 Å, 2/3 at 5.19 Å and all at 6.00 Å", "energy_meV_per_magnetic_atom": 0.8}]}, "ground_state": {"method": "r²SCAN", "program": "dft", "energy_above_hull_meV_per_atom": 34}, "notes_on_the_results": {"notes": ["By their coarse meshes of k-points, the list's energies can be several meV off.", "Spins are opposed in all of the Ru–Ru pairs at 5.17 Å and in none at 5.19 Å. The spins form alternating (001) layers, 4.9 Å apart.", "This is the lowest state found from seven collinear starts. The list's distances and energies, per Ru, are from rougher runs with fewer k-points, on the structure relaxed from parallel spins. With the full k-points, and relaxed only where that promised a gain, this state lies 1.4 meV per Ru below parallel spins. Relaxing this order promised next to no gain, so its structure is the one to which the parallel start relaxed. The list leaves out further states, from +0.8 up.", "Without a U, the gap in r²SCAN of a compound with moments on an open d shell can be several times too narrow."]}}